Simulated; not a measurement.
{"formula": "Sc2MgZn8", "space_group": "Immm", "property": "plasma frequency and Fermi velocity", "method": {"name": "r²SCAN", "program": "The DFT code and BoltzTraP2 26.3.1", "known_error": "In our tests on 28 metals, its plasma frequencies missed the measured ones by 13% in the median and were mostly too high, most of all in the magnets Fe and FeSn, at 1.7 and 2.6 times the measured."}, "notes": ["BoltzTraP2 interpolated the bands from 3585 irreducible k-points. The sums over the Fermi surface are at 300 K, without spin–orbit coupling. The plasma frequency is Drude's, unscreened. All electrons are taken to have one mean free path λ, which isn't calculated. Correlations that make electrons heavier are left out."], "structure": {"cell": {"a": 4.631, "b": 5.581, "c": 14.113}, "sites": [["Sc", "4i", 0, 0, 0.3097], ["Mg", "2b", 0, 0.5, 0.5], ["Zn", "4f", 0.2507, 0.5, 0], ["Zn", "4j", 0.5, 0, 0.1963], ["Zn", "8l", 0, 0.2301, 0.1297]], "relaxed_in": "r²SCAN", "starting_structure": "a calculated one from the Alexandria database"}, "values": {"plasma_frequency_eV": 4.09, "rms_fermi_velocity_1e5_m_per_s": 5.35, "resistivity_times_mean_free_path_1e-16_ohm_m2": 17.2, "lowest_plasma_frequency_eV": 3.31, "highest_plasma_frequency_eV": 4.72, "resistivity_times_mean_free_path_along_best_axis_1e-16_ohm_m2": 13.4, "resistivity_times_mean_free_path_along_worst_axis_1e-16_ohm_m2": 24.7}, "ground_state": {"method": "r²SCAN", "program": "dft", "energy_above_hull_meV_per_atom": 102, "magnetic_order": "none"}, "notes_on_the_results": {"notes": ["The plasma frequency is 4.72 eV along b, 4.12 along a and 3.31 along c, with a root mean square of 4.09. On their own k-mesh, these sums have 0.37 states per eV and atom at the Fermi level.", "The resistivity times λ is 13.4 × 10⁻¹⁶ Ω m² along b, 16.9 along a and 24.7 along c, with a harmonic mean of 17.2."]}, "run_times": {"this_property": ["r²SCAN single point with band energies, 10 runs (11 atoms, 240 k-points): from 7 s (bands at 79 k-points) to 30 s (bands at 1,793 k-points) on 16 vCPUs, summing to 3.1 min.", "BoltzTraP2, band interpolation and Boltzmann transport, 4 runs (11 atoms, 6 bands): from 5 s (79 irreducible k-points) to 14 s (1,331 irreducible k-points) on 4 vCPUs (AMD EPYC), summing to 32 s.", "BoltzTraP2, band interpolation and Boltzmann transport (11 atoms, 6 bands, 3,585 irreducible k-points): 39 s on 32 vCPUs (Intel Xeon).", "Together these used 72 vCPU-minutes."]}}